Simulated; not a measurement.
{"formula": "LiCdWF8", "space_group": "I-4", "property": "band gap", "method": {"name": "HSE06, without phonons or spin–orbit coupling", "program": "dft", "known_error": "In our one test on a magnet of a 4d or 5d metal HSE06's gap was about 2 eV wider than the measured one, and in 44 magnetic insulators of 3d metals it missed by 0.7 eV on average."}, "notes": ["The least direct gap is taken within one spin.", "Excitations within a partly filled d shell can absorb light far below this gap.", "Spin–orbit coupling, which is left out, may change this gap.", "An atomic sphere holds only a third to three quarters of a 4d or 5d ion's spin.", "Coordinates of k are in the reciprocal axes of the conventional cell.", "The remaining notes are on the crystal's structure and ground state.", "The gap in r²SCAN+U may be too narrow, but a U on Mo or W can also open a gap in a crystal that is really a metal.", "The magnetic orders were compared without spin–orbit coupling, which is strong on W, and can change which is lowest.", "r²SCAN+U can choose the wrong magnetic order, or give one to a crystal that really has none.", "A U can give moments to a compound with one d electron that really has none, as it does the metal SrVO₃, and VO₂, whose ions really pair."], "caution": "The crystal's structure or ground state is in some doubt; see the notes after the results.", "structure": {"cell": {"a": 5.069, "c": 10.22}, "sites": [["Li", "2a", 0, 0, 0], ["Cd", "2c", 0, 0.5, 0.25], ["W", "2b", 0, 0, 0.5], ["F", "8g", 0.1416, 0.1922, 0.652], ["F", "8g", 0.189, 0.7144, 0.0698]], "relaxed_in": "r²SCAN+U (U = 3 eV on W)", "starting_structure": "a calculated one, made by putting other elements into a structure from the Materials Project or the Crystallography Open Database and relaxing it with the learned potential PET-OMat"}, "values": {"band_gap_eV": 3.2, "gap_type": "between opposite spins", "valence_top_at": "zone-boundary point k = (0.5, 0.5, 0.5)", "conduction_bottom_at": "zone-boundary point k = (0, 0, 1)", "least_direct_gap_eV": 3.47, "least_direct_gap_at": "zone-boundary point k = (0.5, 0.5, 0)", "band_gap_with_spin_orbit_eV": null, "sizes_of_the_largest_moments_within_atomic_spheres_μB": {"W": 0.5}}, "ground_state": {"method": "r²SCAN+U", "program": "dft", "energy_above_hull_meV_per_atom": 19, "band_gap_eV": 3.36, "band_gap_with_spin_orbit_eV": 3.29, "magnetic_order": "ferromagnetic", "kind_of_order_is_decided_in_this_method": false}, "notes_on_the_results": {"notes": ["The valence top is in the majority spin, and the conduction bottom in the other.", "HSE06 with spin–orbit coupling isn't set up here for magnets. The change that the coupling makes in r²SCAN+U would leave a gap of 3.13 eV, but what it does to this partly filled shell there needn't hold in HSE06.", "The remaining notes are on the crystal's structure and ground state.", "The magnetic order is undecided, since the lowest states are too close to rank with confidence.", "The gap depends on the order: in r²SCAN+U and on the same k-points, another state, with opposed spins and no net moment, has a gap that is 0.12 eV wider."]}, "run_times": {"this_property": ["HSE06 single point, 2 runs (11 atoms, 4×4×4 k-mesh, spin-polarised): 36 to 42 s each on 16 vCPUs (Intel Xeon).", "PBEsol+U single point, 2 runs (11 atoms, 16 k-points, spin-polarised): 7 to 8 s each on 4 vCPUs (Intel Xeon).", "PBEsol+U search for the lowest filling of the orbitals (11 atoms, 16 k-points, spin-polarised, light settings): 17 s on 4 vCPUs (Intel Xeon).", "Together these used 23 vCPU-minutes."]}}